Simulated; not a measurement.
{"formula": "SrCu2Sn2", "space_group": "C2/m", "property": "vacancy", "of": {"defect": "Cu vacancy", "charge": 0}, "method": {"name": "r²SCAN supercell, relaxed in a fixed cell", "program": "dft", "known_error": "In 25 pure metals the vacancy's energy was 0.3 eV from the measured one on average and up to 1.1 eV off; no alloy or metallic compound was checked, and of magnetic compounds only two oxides, whose O vacancies were 0.3 and 0.9 eV too high."}, "notes": ["It is in a supercell of 50 atoms that repeats every 9.7 Å.", "In the compound the chemical potential of Cu is at most its element's, and wherever it is lower, the vacancy costs less by as much.", "The values leave out spin–orbit coupling."], "caution": "The crystal's structure or ground state is in some doubt; see the notes after the results.", "structure": {"cell": {"a": 11.261, "b": 4.305, "c": 4.846, "beta": 107.93}, "sites": [["Sr", "2a", 0, 0, 0], ["Cu", "4i", 0.2592, 0, 0.862], ["Sn", "4i", 0.3533, 0, 0.4262]], "relaxed_in": "r²SCAN", "starting_structure": "a calculated one from the Materials Project"}, "values": {"formation_energy_with_its_atom_put_in_its_element_eV": 0.74, "the_same_with_no_atom_moved_eV": 0.84, "element_as": "fcc Cu (space group Fm-3m)", "change_of_net_moment_muB": 0.0}, "ground_state": {"method": "r²SCAN", "program": "dft", "energy_above_hull_meV_per_atom": 0, "magnetic_order": "none"}, "notes_on_the_results": {"notes": ["Relaxing moves the nearest atoms: 2 Cu by 0.07 Å outwards; 4 Sn by 0.09 Å inwards on average.", "A learned potential (PET-OMat) gave DFT its first guess, and found no other low minimum by pushing the atoms around this vacancy.", "The remaining notes are on the crystal's structure and ground state.", "Learned potentials relaxed some other structures of this formula and put them higher, and DFT didn't calculate them, so one may still be lower."]}, "run_times": {"this_property": ["The learned potential PET-OMat, relaxations of a supercell with a vacancy (49 atoms, 1 defect position): 30 s on 16 vCPUs (AMD EPYC).", "r²SCAN relaxation in a fixed cell, 2 runs (20 k-points, 4 steps): 29 s (50 atoms) and 77 s (49 atoms) on 16 vCPUs.", "r²SCAN single point, 5 runs: from 37 s (5 atoms, 1,200 k-points) to 3.6 min (49 atoms, 120 k-points) on 16 vCPUs (Intel Xeon), summing to 9.5 min.", "r²SCAN single point (5 atoms, 200 k-points): 12 s on 4 vCPUs (Intel Xeon).", "Together these used 3.1 vCPU-hours.", "Its runs, timed or not, include those on the perfect crystal, but not any shared ones behind its element's energy."]}}